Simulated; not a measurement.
{"material": "amorphous Ti₀.₉Al₀.₁O₁.₁₉N₀.₅₁ on GaN", "family": "amorphous insulators on GaN and silicon carbide", "design": {"channel": "GaN", "host": "Ti", "guest": "Al", "share": 0.1, "nitrogen": 0.3}, "what": "one periodic stack of amorphous Ti₀.₉Al₀.₁O₁.₁₉N₀.₅₁ and GaN(0001), with two interfaces", "formula": "Al4Ga120Ti39H18N144O57", "method": "Quenched from the melt with the learned potential PET-MAD, and partly relaxed in r²SCAN with the channel's inner planes held. The barriers use this stack's line-up, HSE06 edges for the channel, and dielectric-dependent PBE0 edges for the vibrating glass. The channel is two mirrored halves, whose backs are capped with hydrogen and face each other across a gap.", "check_against_measurements": {"summary": "Barriers for holes were compared with 18 photoemission values from three groups, mostly of simple oxides on GaN. A change of insulator within one group's values was 0.63 eV off, against 1.03 eV for predicting no change, but among the metal oxides alone it was hardly better than predicting no change. Barriers for electrons failed the same check (1.6 eV off, no better than no change), and oxynitrides, the interface's own dipole and the other properties are unchecked.", "properties": {"barrier for holes": {"bar": "missed, with an error in a change of 0.63 eV, where 0.5 was allowed and predicting no change gives 1.03", "least_change_taken_as_resolved": "0.65 eV"}}, "failed": {"barrier for electrons": "an error in a change of 1.63 eV, against a bar of 0.50 and 1.60 for predicting no change"}}, "known_limit": "Against 12 measured cases on GaN and SiC, ten of this method's conduction edges were within about 0.8 eV, as often high as low. MgO's was about 3 eV too low, and that of an oxide of Al and Ti 1.5 eV too high. So a change in the barrier for electrons between insulators was no better than predicting none.", "caveats": ["By our own rule, a cell is partly crystallised if its cations' strongest Bragg peak is over half a perfect crystal's. Glassy ones have 0.15 to 0.4 of it, and some lie between.", "The hybrid's gaps of these glasses can miss those of real films by about 2 eV either way. Silica's is 9.9 eV against a measured 8.9 (Afanas'ev and Stesmans, 2000), and MgO's barriers on GaN are 2.3 eV for holes and 0.1 for electrons, against a measured 1.2 and 2.8 (Supardan and colleagues, 2019)."], "why_null": "On GaN, this method put the conduction edge about 3 eV too low for MgO, and 1.5 eV too high for an oxide of Al and Ti, so it gives no barrier for electrons for insulators like those.", "against_photoemission": "This very pair wasn't compared. In the check's TiO₂ on GaN, the insulator's conduction edge over the channel's valence edge is 0.53 eV above one group's measured value, and the barrier for holes is 0.34 eV above one group's measured value. Nitrogen moves the valence edge, and this design may miss by another amount.", "quench_ps": 14.1, "partly_crystallised": false, "strongest_bragg_peak_of_the_cations": 0.193, "barriers_ev": {"electrons": null, "holes": -0.198}, "r2scan_gap_at_one_k_point_ev": 1.818, "largest_force_left_ev_angstrom": 0.122, "structure_from_learned_potential": {"lattice_angstrom": [[9.567, 5.524, 0.0], [-9.567, 5.524, 0.0], [0.0, 0.0, 44.067]], "sites_fractional": [["Ga", 0.0007, 0.4968, 0.6358], ["Ga", 0.1721, 0.8344, 0.6388], ["Ga", 0.0037, 0.9982, 0.638], ["Ga", 0.1677, 0.3351, 0.6382], ["Ga", 0.334, 0.6668, 0.6352], ["Ga", 0.3355, 0.1671, 0.6373], ["Ga", 0.4999, 0.4995, 0.6324], ["Ga", 0.6697, 0.8347, 0.6362], ["Ga", 0.5067, 0.0029, 0.6355], ["Ga", 0.6668, 0.3331, 0.6364], ["Ga", 0.8316, 0.6642, 0.6359], ["Ga", 0.8377, 0.1686, 0.6324], ["N", 0.1655, 0.667, 0.6225], ["N", 0.3362, 0.0003, 0.6225], ["N", 0.1668, 0.1661, 0.6232], ["N", 0.331, 0.4999, 0.621], ["N", 0.5031, 0.8331, 0.6216], ["N", 0.5012, 0.3314, 0.6208], ["N", 0.6682, 0.669, 0.6213], ["N", 0.8382, 0.9987, 0.6217], ["N", 0.6703, 0.1702, 0.6208], ["N", 0.834, 0.4994, 0.6225], ["N", 0.003, 0.8306, 0.6234], ["N", 0.0049, 0.3343, 0.6204], ["Ga", 0.1663, 0.6673, 0.578], ["Ga", 0.3333, 1.0, 0.5782], ["Ga", 0.1665, 0.1668, 0.5785], ["Ga", 0.3318, 0.4996, 0.5772], ["Ga", 0.5006, 0.8333, 0.5775], ["Ga", 0.4999, 0.332, 0.5772], ["Ga", 0.6672, 0.6676, 0.5771], ["Ga", 0.8344, 0.9992, 0.5774], ["Ga", 0.6666, 0.1674, 0.577], ["Ga", 0.8332, 0.4996, 0.5778], ["Ga", 0.0011, 0.8333, 0.5784], ["Ga", 0.0017, 0.334, 0.5769], ["N", 0.0, 0.5, 0.5632], ["N", 0.1667, 0.8333, 0.5632], ["N", 0.0, 0.0, 0.5632], ["N", 0.1667, 0.3333, 0.5632], ["N", 0.3333, 0.6667, 0.5632], ["N", 0.3333, 0.1667, 0.5632], ["N", 0.5, 0.5, 0.5632], ["N", 0.6667, 0.8333, 0.5632], ["N", 0.5, 0.0, 0.5632], ["N", 0.6667, 0.3333, 0.5632], ["N", 0.8333, 0.6667, 0.5632], ["N", 0.8333, 0.1667, 0.5632], ["Ga", 0.0, 0.5, 0.5188], ["Ga", 0.1667, 0.8333, 0.5188], ["Ga", 0.0, 0.0, 0.5188], ["Ga", 0.1667, 0.3333, 0.5188], ["Ga", 0.3333, 0.6667, 0.5188], ["Ga", 0.3333, 0.1667, 0.5188], ["Ga", 0.5, 0.5, 0.5188], ["Ga", 0.6667, 0.8333, 0.5188], ["Ga", 0.5, 0.0, 0.5188], ["Ga", 0.6667, 0.3333, 0.5188], ["Ga", 0.8333, 0.6667, 0.5188], ["Ga", 0.8333, 0.1667, 0.5188], ["N", 0.1667, 0.6667, 0.5043], ["N", 0.3333, 1.0, 0.5043], ["N", 0.1667, 0.1667, 0.5043], ["N", 0.3333, 0.5, 0.5043], ["N", 0.5, 0.8333, 0.5043], ["N", 0.5, 0.3333, 0.5043], ["N", 0.6667, 0.6667, 0.5043], ["N", 0.8333, 1.0, 0.5043], ["N", 0.6667, 0.1667, 0.5043], ["N", 0.8333, 0.5, 0.5043], ["N", 0.0, 0.8333, 0.5043], ["N", 1.0, 0.3333, 0.5043], ["Ga", 0.1667, 0.6667, 0.4599], ["Ga", 0.3333, 1.0, 0.4599], ["Ga", 0.1667, 0.1667, 0.4599], ["Ga", 0.3333, 0.5, 0.4599], ["Ga", 0.5, 0.8333, 0.4599], ["Ga", 0.5, 0.3333, 0.4599], ["Ga", 0.6667, 0.6667, 0.4599], ["Ga", 0.8333, 1.0, 0.4599], ["Ga", 0.6667, 0.1667, 0.4599], ["Ga", 0.8333, 0.5, 0.4599], ["Ga", 0.0, 0.8333, 0.4599], ["Ga", 1.0, 0.3333, 0.4599], ["N", 0.0, 0.5, 0.4454], ["N", 0.1667, 0.8333, 0.4454], ["N", 0.0, 0.0, 0.4454], ["N", 0.1667, 0.3333, 0.4454], ["N", 0.3333, 0.6667, 0.4454], ["N", 0.3333, 0.1667, 0.4454], ["N", 0.5, 0.5, 0.4454], ["N", 0.6667, 0.8333, 0.4454], ["N", 0.5, 0.0, 0.4454], ["N", 0.6667, 0.3333, 0.4454], ["N", 0.8333, 0.6667, 0.4454], ["N", 0.8333, 0.1667, 0.4454], ["Ga", 0.0, 0.5, 0.401], ["Ga", 0.1667, 0.8333, 0.401], ["Ga", 0.0, 0.0, 0.401], ["Ga", 0.1667, 0.3333, 0.401], ["Ga", 0.3333, 0.6667, 0.401], ["Ga", 0.3333, 0.1667, 0.401], ["Ga", 0.5, 0.5, 0.401], ["Ga", 0.6667, 0.8333, 0.401], ["Ga", 0.5, 0.0, 0.401], ["Ga", 0.6667, 0.3333, 0.401], ["Ga", 0.8333, 0.6667, 0.401], ["Ga", 0.8333, 0.1667, 0.401], ["N", 0.1667, 0.6667, 0.3864], ["N", 0.3333, 1.0, 0.3864], ["N", 0.1667, 0.1667, 0.3864], ["N", 0.3333, 0.5, 0.3864], ["N", 0.5, 0.8333, 0.3864], ["N", 0.5, 0.3333, 0.3864], ["N", 0.6667, 0.6667, 0.3864], ["N", 0.8333, 1.0, 0.3864], ["N", 0.6667, 0.1667, 0.3864], ["N", 0.8333, 0.5, 0.3864], ["N", 0.0, 0.8333, 0.3864], ["N", 1.0, 0.3333, 0.3864], ["H", 0.3333, 1.0, 0.3633], ["H", 0.1667, 0.1667, 0.3633], ["H", 0.3333, 0.5, 0.3633], ["H", 0.5, 0.8333, 0.3633], ["H", 0.6667, 0.6667, 0.3633], ["H", 0.6667, 0.1667, 0.3633], ["H", 0.8333, 0.5, 0.3633], ["H", 0.0, 0.8333, 0.3633], ["H", 1.0, 0.3333, 0.3633], ["Ga", 0.9891, 0.4994, 0.0028], ["Ga", 0.1594, 0.8358, 0.9987], ["Ga", 0.9941, 0.0046, 0.9933], ["Ga", 0.1615, 0.3364, 0.9976], ["Ga", 0.3236, 0.6685, 0.001], ["Ga", 0.3247, 0.1679, 0.9976], ["Ga", 0.4911, 0.4971, 0.0041], ["Ga", 0.6575, 0.8313, 0.0033], ["Ga", 0.4937, 0.0013, 0.0013], ["Ga", 0.6561, 0.3296, 0.0012], ["Ga", 0.8212, 0.6651, 0.9992], ["Ga", 0.8271, 0.1673, 0.9996], ["N", 0.1559, 0.6691, 0.0151], ["N", 0.3259, 0.0019, 0.0141], ["N", 0.1581, 0.1677, 0.0126], ["N", 0.3244, 0.5019, 0.015], ["N", 0.4909, 0.8335, 0.0153], ["N", 0.4906, 0.3289, 0.0153], ["N", 0.6586, 0.6655, 0.0164], ["N", 0.8294, 0.9997, 0.0129], ["N", 0.6614, 0.165, 0.0153], ["N", 0.8222, 0.4997, 0.0146], ["N", 0.9908, 0.8357, 0.0114], ["N", 0.9951, 0.3337, 0.0147], ["Ga", 0.1655, 0.6677, 0.0592], ["Ga", 0.3321, 0.0006, 0.0585], ["Ga", 0.1652, 0.1665, 0.0574], ["Ga", 0.3311, 0.4998, 0.0592], ["Ga", 0.4986, 0.8334, 0.0595], ["Ga", 0.4984, 0.3315, 0.0594], ["Ga", 0.6664, 0.6665, 0.0599], ["Ga", 0.8348, 0.0008, 0.0581], ["Ga", 0.6666, 0.1662, 0.0592], ["Ga", 0.8316, 0.5002, 0.0591], ["Ga", 0.9989, 0.8346, 0.0573], ["Ga", 0.0002, 0.333, 0.0588], ["N", 0.0, 0.5, 0.0735], ["N", 0.1667, 0.8333, 0.0735], ["N", 0.0, 0.0, 0.0735], ["N", 0.1667, 0.3333, 0.0735], ["N", 0.3333, 0.6667, 0.0735], ["N", 0.3333, 0.1667, 0.0735], ["N", 0.5, 0.5, 0.0735], ["N", 0.6667, 0.8333, 0.0735], ["N", 0.5, 0.0, 0.0735], ["N", 0.6667, 0.3333, 0.0735], ["N", 0.8333, 0.6667, 0.0735], ["N", 0.8333, 0.1667, 0.0735], ["Ga", 0.0, 0.5, 0.1179], ["Ga", 0.1667, 0.8333, 0.1179], ["Ga", 0.0, 0.0, 0.1179], ["Ga", 0.1667, 0.3333, 0.1179], ["Ga", 0.3333, 0.6667, 0.1179], ["Ga", 0.3333, 0.1667, 0.1179], ["Ga", 0.5, 0.5, 0.1179], ["Ga", 0.6667, 0.8333, 0.1179], ["Ga", 0.5, 0.0, 0.1179], ["Ga", 0.6667, 0.3333, 0.1179], ["Ga", 0.8333, 0.6667, 0.1179], ["Ga", 0.8333, 0.1667, 0.1179], ["N", 0.1667, 0.6667, 0.1324], ["N", 0.3333, 1.0, 0.1324], ["N", 0.1667, 0.1667, 0.1324], ["N", 0.3333, 0.5, 0.1324], ["N", 0.5, 0.8333, 0.1324], ["N", 0.5, 0.3333, 0.1324], ["N", 0.6667, 0.6667, 0.1324], ["N", 0.8333, 1.0, 0.1324], ["N", 0.6667, 0.1667, 0.1324], ["N", 0.8333, 0.5, 0.1324], ["N", 0.0, 0.8333, 0.1324], ["N", 1.0, 0.3333, 0.1324], ["Ga", 0.1667, 0.6667, 0.1768], ["Ga", 0.3333, 1.0, 0.1768], ["Ga", 0.1667, 0.1667, 0.1768], ["Ga", 0.3333, 0.5, 0.1768], ["Ga", 0.5, 0.8333, 0.1768], ["Ga", 0.5, 0.3333, 0.1768], ["Ga", 0.6667, 0.6667, 0.1768], ["Ga", 0.8333, 1.0, 0.1768], ["Ga", 0.6667, 0.1667, 0.1768], ["Ga", 0.8333, 0.5, 0.1768], ["Ga", 0.0, 0.8333, 0.1768], ["Ga", 1.0, 0.3333, 0.1768], ["N", 0.0, 0.5, 0.1913], ["N", 0.1667, 0.8333, 0.1913], ["N", 0.0, 0.0, 0.1913], ["N", 0.1667, 0.3333, 0.1913], ["N", 0.3333, 0.6667, 0.1913], ["N", 0.3333, 0.1667, 0.1913], ["N", 0.5, 0.5, 0.1913], ["N", 0.6667, 0.8333, 0.1913], ["N", 0.5, 0.0, 0.1913], ["N", 0.6667, 0.3333, 0.1913], ["N", 0.8333, 0.6667, 0.1913], ["N", 0.8333, 0.1667, 0.1913], ["Ga", 0.0, 0.5, 0.2358], ["Ga", 0.1667, 0.8333, 0.2358], ["Ga", 0.0, 0.0, 0.2358], ["Ga", 0.1667, 0.3333, 0.2358], ["Ga", 0.3333, 0.6667, 0.2358], ["Ga", 0.3333, 0.1667, 0.2358], ["Ga", 0.5, 0.5, 0.2358], ["Ga", 0.6667, 0.8333, 0.2358], ["Ga", 0.5, 0.0, 0.2358], ["Ga", 0.6667, 0.3333, 0.2358], ["Ga", 0.8333, 0.6667, 0.2358], ["Ga", 0.8333, 0.1667, 0.2358], ["N", 0.1667, 0.6667, 0.2503], ["N", 0.3333, 1.0, 0.2503], ["N", 0.1667, 0.1667, 0.2503], ["N", 0.3333, 0.5, 0.2503], ["N", 0.5, 0.8333, 0.2503], ["N", 0.5, 0.3333, 0.2503], ["N", 0.6667, 0.6667, 0.2503], ["N", 0.8333, 1.0, 0.2503], ["N", 0.6667, 0.1667, 0.2503], ["N", 0.8333, 0.5, 0.2503], ["N", 0.0, 0.8333, 0.2503], ["N", 1.0, 0.3333, 0.2503], ["H", 0.3333, 1.0, 0.2734], ["H", 0.1667, 0.1667, 0.2734], ["H", 0.3333, 0.5, 0.2734], ["H", 0.5, 0.8333, 0.2734], ["H", 0.6667, 0.6667, 0.2734], ["H", 0.6667, 0.1667, 0.2734], ["H", 0.8333, 0.5, 0.2734], ["H", 0.0, 0.8333, 0.2734], ["H", 1.0, 0.3333, 0.2734], ["O", 0.7053, 0.8654, 0.6789], ["Ti", 0.684, 0.6947, 0.8378], ["O", 0.2047, 0.4332, 0.8641], ["Ti", 0.7063, 0.0193, 0.6967], ["N", 0.9745, 0.3532, 0.909], ["N", 0.8603, 0.8637, 0.8528], ["Ti", 0.8538, 0.8236, 0.7024], ["Ti", 0.347, 0.8631, 0.9336], ["N", 0.7041, 0.5604, 0.8667], ["Ti", 0.353, 0.3534, 0.6958], ["Ti", 0.2042, 0.1624, 0.7781], ["N", 0.0145, 0.0347, 0.9478], ["Ti", 0.8103, 0.3298, 0.9369], ["Ti", 0.0018, 0.3268, 0.698], ["N", 0.172, 0.3603, 0.9532], ["O", 0.5475, 0.0188, 0.857], ["O", 0.4744, 0.2888, 0.8509], ["Ti", 0.6232, 0.6487, 0.9409], ["Ti", 0.3457, 0.3617, 0.9328], ["Ti", 0.064, 0.4783, 0.8767], ["N", 0.6173, 0.8251, 0.8296], ["O", 0.4296, 0.5415, 0.9108], ["O", 0.8227, 0.4867, 0.8148], ["Al", 0.5184, 0.2206, 0.777], ["O", 0.6291, 0.177, 0.7989], ["Ti", 0.6208, 0.3744, 0.8799], ["O", 0.6223, 0.7989, 0.9615], ["N", 0.0058, 0.4187, 0.8304], ["O", 0.3381, 0.3419, 0.7731], ["Ti", 0.1868, 0.1681, 0.8673], ["O", 0.7381, 0.7095, 0.7982], ["Ti", 0.8755, 0.6256, 0.8873], ["O", 0.1748, 0.8641, 0.9558], ["Ti", 0.4411, 0.3701, 0.8188], ["O", 0.8767, 0.319, 0.7765], ["O", 0.1516, 0.8063, 0.8166], ["O", 0.101, 0.4571, 0.7318], ["O", 0.9381, 0.6904, 0.7815], ["O", 0.5055, 0.6621, 0.7717], ["O", 0.3758, 0.4964, 0.7266], ["O", 0.6835, 0.6246, 0.7335], ["O", 0.8638, 0.1679, 0.7295], ["O", 0.4963, 0.3233, 0.9122], ["O", 0.9701, 0.4848, 0.96], ["O", 0.9428, 0.7813, 0.9092], ["Ti", 0.1348, 0.5061, 0.941], ["Ti", 0.497, 0.2003, 0.7037], ["Ti", 0.8741, 0.9998, 0.8265], ["N", 0.5088, 0.362, 0.7231], ["O", 0.8554, 0.5123, 0.7268], ["N", 0.8354, 0.1806, 0.9564], ["Ti", 0.8849, 0.9062, 0.8949], ["O", 0.2055, 0.8517, 0.6813], ["Al", 0.073, 0.4143, 0.7724], ["O", 0.1627, 0.0966, 0.7372], ["N", 0.7287, 0.0083, 0.7813], ["O", 0.5696, 0.3986, 0.7859], ["O", 0.731, 0.301, 0.8594], ["O", 0.8256, 0.9142, 0.7363], ["O", 0.7651, 0.6468, 0.9586], ["N", 0.9737, 0.7984, 0.7277], ["Ti", 0.7037, 0.1283, 0.8761], ["Ti", 0.5242, 0.83, 0.7606], ["O", 0.7928, 0.1239, 0.8363], ["O", 0.798, 0.4652, 0.9091], ["Ti", 0.8092, 0.3205, 0.8199], ["O", 0.3447, 0.0091, 0.9137], ["N", 0.4761, 0.8384, 0.9081], ["O", 0.6455, 0.2975, 0.9597], ["O", 0.0027, 0.9568, 0.6804], ["Al", 0.9094, 0.0748, 0.7607], ["O", 0.0575, 0.2397, 0.7763], ["Ti", 0.2764, 0.9004, 0.7879], ["O", 0.2828, 0.6761, 0.9599], ["Ti", 0.5126, 0.4966, 0.755], ["N", 0.3249, 0.175, 0.9538], ["N", 0.6959, 0.7801, 0.9078], ["O", 0.7958, 0.6522, 0.678], ["Ti", 0.3739, 0.6573, 0.8897], ["N", 0.4309, 0.8599, 0.7928], ["O", 0.4772, 0.4862, 0.9622], ["Ti", 0.0116, 0.6119, 0.8171], ["N", 0.1704, 0.3468, 0.6821], ["O", 0.3293, 0.6887, 0.6768], ["O", 0.3426, 0.6926, 0.8496], ["O", 0.2354, 0.4894, 0.7987], ["N", 0.3335, 0.094, 0.7859], ["Ti", 0.8681, 0.8095, 0.7699], ["N", 0.3634, 0.7439, 0.7323], ["Ti", 0.2799, 0.5776, 0.7126], ["Ti", 0.7264, 0.1612, 0.7605], ["O", 0.0063, 0.6124, 0.8621], ["O", 0.6559, 0.3354, 0.6791], ["O", 0.6007, 0.2091, 0.743], ["O", 0.4838, 0.9973, 0.9586], ["O", 0.026, 0.1501, 0.8488], ["O", 0.4824, 0.4884, 0.6733], ["O", 0.2172, 0.2648, 0.9012], ["O", 0.598, 0.9773, 0.7311], ["Ti", 0.7076, 0.5005, 0.7075], ["N", 0.4842, 0.5456, 0.8301], ["O", 0.1843, 0.8337, 0.7503], ["O", 0.6437, 0.1857, 0.9112], ["O", 0.9891, 0.4564, 0.6766], ["N", 0.5422, 0.0099, 0.6778], ["N", 0.1988, 0.6183, 0.9044], ["Ti", 0.0071, 0.6541, 0.7488], ["N", 0.973, 0.9828, 0.7893], ["O", 0.3644, 0.0181, 0.7207], ["N", 0.3442, 0.1847, 0.6802], ["O", 0.2445, 0.244, 0.8244], ["O", 0.0802, 0.5809, 0.7792], ["N", 0.8176, 0.0503, 0.9009], ["Al", 0.4902, 0.1741, 0.9347], ["Ti", 0.1398, 0.3563, 0.828], ["Ti", 0.1612, 0.9521, 0.7159], ["O", 0.1171, 0.0106, 0.888], ["Ti", 0.3807, 0.8749, 0.701], ["O", 0.8498, 0.1692, 0.6743], ["Ti", 0.9696, 0.1815, 0.9318], ["Ti", 0.1717, 0.0113, 0.9341], ["Ti", 0.6024, 0.98, 0.8187], ["Ti", 0.6569, 0.9113, 0.925], ["Ti", 0.4231, 0.6682, 0.8166]]}, "structure_after_r2scan": {"lattice_angstrom": [[9.567, 5.524, 0.0], [-9.567, 5.524, 0.0], [0.0, 0.0, 44.067]], "sites_fractional": [["Ga", 0.0026, 0.4959, 0.636], ["Ga", 0.1747, 0.833, 0.6385], ["Ga", 0.0065, 0.9989, 0.6371], ["Ga", 0.1704, 0.3342, 0.6381], ["Ga", 0.335, 0.666, 0.6356], ["Ga", 0.3372, 0.1655, 0.6376], ["Ga", 0.501, 0.4982, 0.6333], ["Ga", 0.6721, 0.8337, 0.6365], ["Ga", 0.5079, 0.0008, 0.6366], ["Ga", 0.669, 0.3317, 0.6365], ["Ga", 0.8341, 0.6633, 0.6363], ["Ga", 0.8392, 0.1676, 0.6328], ["N", 0.1672, 0.6657, 0.6223], ["N", 0.339, 0.9997, 0.6225], ["N", 0.1702, 0.1664, 0.6228], ["N", 0.3336, 0.4999, 0.6213], ["N", 0.5048, 0.8319, 0.622], ["N", 0.5029, 0.3306, 0.6213], ["N", 0.6697, 0.6672, 0.6218], ["N", 0.8399, 0.9983, 0.6216], ["N", 0.6713, 0.1682, 0.6212], ["N", 0.8357, 0.4984, 0.6226], ["N", 0.0047, 0.83, 0.6233], ["N", 0.0064, 0.333, 0.6205], ["Ga", 0.1665, 0.667, 0.578], ["Ga", 0.334, 0.0001, 0.5783], ["Ga", 0.1672, 0.1671, 0.5784], ["Ga", 0.3322, 0.4997, 0.5775], ["Ga", 0.5007, 0.8333, 0.5778], ["Ga", 0.5, 0.3319, 0.5775], ["Ga", 0.6672, 0.6673, 0.5775], ["Ga", 0.8345, 0.9993, 0.5775], ["Ga", 0.6665, 0.1669, 0.5773], ["Ga", 0.8335, 0.4996, 0.578], ["Ga", 0.0012, 0.833, 0.5784], ["Ga", 0.0018, 0.3338, 0.5771], ["N", 0.0, 0.5, 0.5632], ["N", 0.1667, 0.8333, 0.5632], ["N", 0.0, 0.0, 0.5632], ["N", 0.1667, 0.3333, 0.5632], ["N", 0.3333, 0.6667, 0.5632], ["N", 0.3333, 0.1667, 0.5632], ["N", 0.5, 0.5, 0.5632], ["N", 0.6667, 0.8333, 0.5632], ["N", 0.5, 0.0, 0.5632], ["N", 0.6667, 0.3333, 0.5632], ["N", 0.8333, 0.6667, 0.5632], ["N", 0.8333, 0.1667, 0.5632], ["Ga", 0.0, 0.5, 0.5188], ["Ga", 0.1667, 0.8333, 0.5188], ["Ga", 0.0, 0.0, 0.5188], ["Ga", 0.1667, 0.3333, 0.5188], ["Ga", 0.3333, 0.6667, 0.5188], ["Ga", 0.3333, 0.1667, 0.5188], ["Ga", 0.5, 0.5, 0.5188], ["Ga", 0.6667, 0.8333, 0.5188], ["Ga", 0.5, 0.0, 0.5188], ["Ga", 0.6667, 0.3333, 0.5188], ["Ga", 0.8333, 0.6667, 0.5188], ["Ga", 0.8333, 0.1667, 0.5188], ["N", 0.1667, 0.6667, 0.5043], ["N", 0.3333, 1.0, 0.5043], ["N", 0.1667, 0.1667, 0.5043], ["N", 0.3333, 0.5, 0.5043], ["N", 0.5, 0.8333, 0.5043], ["N", 0.5, 0.3333, 0.5043], ["N", 0.6667, 0.6667, 0.5043], ["N", 0.8333, 1.0, 0.5043], ["N", 0.6667, 0.1667, 0.5043], ["N", 0.8333, 0.5, 0.5043], ["N", 0.0, 0.8333, 0.5043], ["N", 1.0, 0.3333, 0.5043], ["Ga", 0.1667, 0.6667, 0.4599], ["Ga", 0.3333, 1.0, 0.4599], ["Ga", 0.1667, 0.1667, 0.4599], ["Ga", 0.3333, 0.5, 0.4599], ["Ga", 0.5, 0.8333, 0.4599], ["Ga", 0.5, 0.3333, 0.4599], ["Ga", 0.6667, 0.6667, 0.4599], ["Ga", 0.8333, 1.0, 0.4599], ["Ga", 0.6667, 0.1667, 0.4599], ["Ga", 0.8333, 0.5, 0.4599], ["Ga", 0.0, 0.8333, 0.4599], ["Ga", 1.0, 0.3333, 0.4599], ["N", 0.0, 0.5, 0.4454], ["N", 0.1667, 0.8333, 0.4454], ["N", 0.0, 0.0, 0.4454], ["N", 0.1667, 0.3333, 0.4454], ["N", 0.3333, 0.6667, 0.4454], ["N", 0.3333, 0.1667, 0.4454], ["N", 0.5, 0.5, 0.4454], ["N", 0.6667, 0.8333, 0.4454], ["N", 0.5, 0.0, 0.4454], ["N", 0.6667, 0.3333, 0.4454], ["N", 0.8333, 0.6667, 0.4454], ["N", 0.8333, 0.1667, 0.4454], ["Ga", 0.0, 0.5, 0.401], ["Ga", 0.1667, 0.8333, 0.401], ["Ga", 0.0, 0.0, 0.401], ["Ga", 0.1667, 0.3333, 0.401], ["Ga", 0.3333, 0.6667, 0.401], ["Ga", 0.3333, 0.1667, 0.401], ["Ga", 0.5, 0.5, 0.401], ["Ga", 0.6667, 0.8333, 0.401], ["Ga", 0.5, 0.0, 0.401], ["Ga", 0.6667, 0.3333, 0.401], ["Ga", 0.8333, 0.6667, 0.401], ["Ga", 0.8333, 0.1667, 0.401], ["N", 0.1667, 0.6667, 0.3864], ["N", 0.3333, 1.0, 0.3864], ["N", 0.1667, 0.1667, 0.3864], ["N", 0.3333, 0.5, 0.3864], ["N", 0.5, 0.8333, 0.3864], ["N", 0.5, 0.3333, 0.3864], ["N", 0.6667, 0.6667, 0.3864], ["N", 0.8333, 1.0, 0.3864], ["N", 0.6667, 0.1667, 0.3864], ["N", 0.8333, 0.5, 0.3864], ["N", 0.0, 0.8333, 0.3864], ["N", 1.0, 0.3333, 0.3864], ["H", 0.3333, 1.0, 0.3633], ["H", 0.1667, 0.1667, 0.3633], ["H", 0.3333, 0.5, 0.3633], ["H", 0.5, 0.8333, 0.3633], ["H", 0.6667, 0.6667, 0.3633], ["H", 0.6667, 0.1667, 0.3633], ["H", 0.8333, 0.5, 0.3633], ["H", 0.0, 0.8333, 0.3633], ["H", 1.0, 0.3333, 0.3633], ["Ga", 0.994, 0.4998, 0.0026], ["Ga", 0.1633, 0.8378, 0.9983], ["Ga", 0.9997, 0.0053, 0.9953], ["Ga", 0.1664, 0.3376, 0.9989], ["Ga", 0.3267, 0.6698, 0.0005], ["Ga", 0.3305, 0.1701, 0.9982], ["Ga", 0.4955, 0.4991, 0.0043], ["Ga", 0.662, 0.8319, 0.0031], ["Ga", 0.4978, 0.004, 0.002], ["Ga", 0.6618, 0.3315, 0.0011], ["Ga", 0.8253, 0.6652, 0.9994], ["Ga", 0.8325, 0.1678, 0.0001], ["N", 0.1596, 0.6707, 0.0149], ["N", 0.3293, 0.0026, 0.0146], ["N", 0.1639, 0.1692, 0.0137], ["N", 0.3295, 0.505, 0.0154], ["N", 0.495, 0.8349, 0.0149], ["N", 0.4968, 0.3314, 0.0156], ["N", 0.6632, 0.6668, 0.0166], ["N", 0.8327, 0.9998, 0.0137], ["N", 0.6662, 0.1667, 0.0156], ["N", 0.8272, 0.5005, 0.0147], ["N", 0.9947, 0.8352, 0.0121], ["N", 0.9991, 0.3346, 0.0153], ["Ga", 0.1658, 0.668, 0.059], ["Ga", 0.3322, 0.0006, 0.0586], ["Ga", 0.1662, 0.1668, 0.0579], ["Ga", 0.3317, 0.5003, 0.0592], ["Ga", 0.4989, 0.8333, 0.0592], ["Ga", 0.4991, 0.3317, 0.0593], ["Ga", 0.667, 0.6667, 0.0599], ["Ga", 0.835, 0.0007, 0.0583], ["Ga", 0.6672, 0.1666, 0.0593], ["Ga", 0.8322, 0.5003, 0.059], ["Ga", 0.9995, 0.8343, 0.0574], ["Ga", 0.0005, 0.3331, 0.059], ["N", 0.0, 0.5, 0.0735], ["N", 0.1667, 0.8333, 0.0735], ["N", 0.0, 0.0, 0.0735], ["N", 0.1667, 0.3333, 0.0735], ["N", 0.3333, 0.6667, 0.0735], ["N", 0.3333, 0.1667, 0.0735], ["N", 0.5, 0.5, 0.0735], ["N", 0.6667, 0.8333, 0.0735], ["N", 0.5, 0.0, 0.0735], ["N", 0.6667, 0.3333, 0.0735], ["N", 0.8333, 0.6667, 0.0735], ["N", 0.8333, 0.1667, 0.0735], ["Ga", 0.0, 0.5, 0.1179], ["Ga", 0.1667, 0.8333, 0.1179], ["Ga", 0.0, 0.0, 0.1179], ["Ga", 0.1667, 0.3333, 0.1179], ["Ga", 0.3333, 0.6667, 0.1179], ["Ga", 0.3333, 0.1667, 0.1179], ["Ga", 0.5, 0.5, 0.1179], ["Ga", 0.6667, 0.8333, 0.1179], ["Ga", 0.5, 0.0, 0.1179], ["Ga", 0.6667, 0.3333, 0.1179], ["Ga", 0.8333, 0.6667, 0.1179], ["Ga", 0.8333, 0.1667, 0.1179], ["N", 0.1667, 0.6667, 0.1324], ["N", 0.3333, 1.0, 0.1324], ["N", 0.1667, 0.1667, 0.1324], ["N", 0.3333, 0.5, 0.1324], ["N", 0.5, 0.8333, 0.1324], ["N", 0.5, 0.3333, 0.1324], ["N", 0.6667, 0.6667, 0.1324], ["N", 0.8333, 1.0, 0.1324], ["N", 0.6667, 0.1667, 0.1324], ["N", 0.8333, 0.5, 0.1324], ["N", 0.0, 0.8333, 0.1324], ["N", 1.0, 0.3333, 0.1324], ["Ga", 0.1667, 0.6667, 0.1768], ["Ga", 0.3333, 1.0, 0.1768], ["Ga", 0.1667, 0.1667, 0.1768], ["Ga", 0.3333, 0.5, 0.1768], ["Ga", 0.5, 0.8333, 0.1768], ["Ga", 0.5, 0.3333, 0.1768], ["Ga", 0.6667, 0.6667, 0.1768], ["Ga", 0.8333, 1.0, 0.1768], ["Ga", 0.6667, 0.1667, 0.1768], ["Ga", 0.8333, 0.5, 0.1768], ["Ga", 0.0, 0.8333, 0.1768], ["Ga", 1.0, 0.3333, 0.1768], ["N", 0.0, 0.5, 0.1913], ["N", 0.1667, 0.8333, 0.1913], ["N", 0.0, 0.0, 0.1913], ["N", 0.1667, 0.3333, 0.1913], ["N", 0.3333, 0.6667, 0.1913], ["N", 0.3333, 0.1667, 0.1913], ["N", 0.5, 0.5, 0.1913], ["N", 0.6667, 0.8333, 0.1913], ["N", 0.5, 0.0, 0.1913], ["N", 0.6667, 0.3333, 0.1913], ["N", 0.8333, 0.6667, 0.1913], ["N", 0.8333, 0.1667, 0.1913], ["Ga", 0.0, 0.5, 0.2358], ["Ga", 0.1667, 0.8333, 0.2358], ["Ga", 0.0, 0.0, 0.2358], ["Ga", 0.1667, 0.3333, 0.2358], ["Ga", 0.3333, 0.6667, 0.2358], ["Ga", 0.3333, 0.1667, 0.2358], ["Ga", 0.5, 0.5, 0.2358], ["Ga", 0.6667, 0.8333, 0.2358], ["Ga", 0.5, 0.0, 0.2358], ["Ga", 0.6667, 0.3333, 0.2358], ["Ga", 0.8333, 0.6667, 0.2358], ["Ga", 0.8333, 0.1667, 0.2358], ["N", 0.1667, 0.6667, 0.2503], ["N", 0.3333, 1.0, 0.2503], ["N", 0.1667, 0.1667, 0.2503], ["N", 0.3333, 0.5, 0.2503], ["N", 0.5, 0.8333, 0.2503], ["N", 0.5, 0.3333, 0.2503], ["N", 0.6667, 0.6667, 0.2503], ["N", 0.8333, 1.0, 0.2503], ["N", 0.6667, 0.1667, 0.2503], ["N", 0.8333, 0.5, 0.2503], ["N", 0.0, 0.8333, 0.2503], ["N", 1.0, 0.3333, 0.2503], ["H", 0.3333, 1.0, 0.2734], ["H", 0.1667, 0.1667, 0.2734], ["H", 0.3333, 0.5, 0.2734], ["H", 0.5, 0.8333, 0.2734], ["H", 0.6667, 0.6667, 0.2734], ["H", 0.6667, 0.1667, 0.2734], ["H", 0.8333, 0.5, 0.2734], ["H", 0.0, 0.8333, 0.2734], ["H", 1.0, 0.3333, 0.2734], ["O", 0.7117, 0.8642, 0.6787], ["Ti", 0.6985, 0.6885, 0.8391], ["O", 0.1871, 0.3754, 0.8629], ["Ti", 0.7094, 0.0129, 0.6967], ["N", 0.9855, 0.3472, 0.9098], ["N", 0.8737, 0.8572, 0.8525], ["Ti", 0.8776, 0.8278, 0.7024], ["Ti", 0.3554, 0.8746, 0.9349], ["N", 0.7264, 0.5609, 0.8678], ["Ti", 0.3505, 0.3429, 0.697], ["Ti", 0.2167, 0.1457, 0.7787], ["N", 0.0284, 0.0378, 0.9517], ["Ti", 0.82, 0.3255, 0.9368], ["Ti", 0.0053, 0.3235, 0.6973], ["N", 0.182, 0.3632, 0.9555], ["O", 0.5587, 0.0114, 0.8595], ["O", 0.5165, 0.2914, 0.8477], ["Ti", 0.6328, 0.6446, 0.9404], ["Ti", 0.3542, 0.3573, 0.9334], ["Ti", 0.0795, 0.4604, 0.8763], ["N", 0.6313, 0.8208, 0.8336], ["O", 0.4471, 0.5364, 0.9107], ["O", 0.831, 0.4803, 0.8156], ["Al", 0.5266, 0.2101, 0.7766], ["O", 0.6307, 0.1608, 0.799], ["Ti", 0.6393, 0.3712, 0.8801], ["O", 0.6366, 0.799, 0.9614], ["N", 0.0129, 0.4067, 0.8274], ["O", 0.3478, 0.3324, 0.7766], ["Ti", 0.1702, 0.1804, 0.867], ["O", 0.7708, 0.7504, 0.7999], ["Ti", 0.8962, 0.6221, 0.8877], ["O", 0.1833, 0.8756, 0.9561], ["Ti", 0.454, 0.3611, 0.819], ["O", 0.8689, 0.3069, 0.7756], ["O", 0.1674, 0.7897, 0.8176], ["O", 0.1062, 0.451, 0.7307], ["O", 0.9506, 0.6923, 0.781], ["O", 0.521, 0.6507, 0.7729], ["O", 0.3713, 0.4757, 0.7287], ["O", 0.6917, 0.6125, 0.735], ["O", 0.877, 0.1639, 0.7301], ["O", 0.5088, 0.3206, 0.9113], ["O", 0.9775, 0.4794, 0.9604], ["O", 0.9526, 0.7781, 0.9093], ["Ti", 0.1437, 0.5018, 0.9411], ["Ti", 0.5073, 0.1977, 0.7045], ["Ti", 0.8638, 0.9731, 0.8225], ["N", 0.5121, 0.3508, 0.7235], ["O", 0.8678, 0.5121, 0.7262], ["N", 0.8466, 0.1762, 0.9572], ["Ti", 0.8951, 0.8999, 0.893], ["O", 0.2152, 0.8532, 0.6802], ["Al", 0.0544, 0.4008, 0.7692], ["O", 0.1821, 0.1134, 0.7358], ["N", 0.7428, 0.9971, 0.7824], ["O", 0.5819, 0.3891, 0.7848], ["O", 0.7573, 0.2996, 0.8607], ["O", 0.8383, 0.9105, 0.736], ["O", 0.7735, 0.6432, 0.959], ["N", 0.0027, 0.8112, 0.726], ["Ti", 0.722, 0.1244, 0.8767], ["Ti", 0.5425, 0.8188, 0.7618], ["O", 0.7943, 0.1107, 0.8358], ["O", 0.812, 0.4624, 0.9099], ["Ti", 0.8115, 0.3102, 0.8195], ["O", 0.3539, 0.0157, 0.9138], ["N", 0.4824, 0.8389, 0.9115], ["O", 0.6579, 0.2993, 0.9599], ["O", 0.0204, 0.9704, 0.6794], ["Al", 0.9272, 0.0773, 0.76], ["O", 0.0642, 0.246, 0.7787], ["Ti", 0.2895, 0.883, 0.7887], ["O", 0.285, 0.68, 0.9597], ["Ti", 0.5173, 0.4809, 0.7553], ["N", 0.3401, 0.1826, 0.9549], ["N", 0.6991, 0.776, 0.9071], ["O", 0.8064, 0.6527, 0.6785], ["Ti", 0.4006, 0.6621, 0.8918], ["N", 0.4444, 0.8431, 0.7937], ["O", 0.4853, 0.4904, 0.9629], ["Ti", 0.0207, 0.5987, 0.8174], ["N", 0.1733, 0.3405, 0.682], ["O", 0.3268, 0.682, 0.6772], ["O", 0.3577, 0.6715, 0.8517], ["O", 0.2577, 0.4947, 0.8013], ["N", 0.3417, 0.0807, 0.7851], ["Ti", 0.8908, 0.817, 0.7687], ["N", 0.3852, 0.7371, 0.7318], ["Ti", 0.2902, 0.5713, 0.7127], ["Ti", 0.7254, 0.1399, 0.761], ["O", 0.0222, 0.598, 0.8624], ["O", 0.6582, 0.3297, 0.679], ["O", 0.6043, 0.1959, 0.7424], ["O", 0.4894, 0.0097, 0.9595], ["O", 0.0191, 0.1316, 0.843], ["O", 0.4777, 0.4772, 0.6742], ["O", 0.2105, 0.2469, 0.9078], ["O", 0.6113, 0.9715, 0.7325], ["Ti", 0.721, 0.5004, 0.7079], ["N", 0.5049, 0.5388, 0.8306], ["O", 0.2087, 0.8065, 0.7526], ["O", 0.6573, 0.1824, 0.9118], ["O", 0.9931, 0.4546, 0.6765], ["N", 0.5414, 0.0027, 0.6792], ["N", 0.2142, 0.5938, 0.9031], ["Ti", 0.0242, 0.6611, 0.7484], ["N", 0.0022, 0.9916, 0.7868], ["O", 0.3632, 0.0151, 0.7207], ["N", 0.3334, 0.1666, 0.6811], ["O", 0.2598, 0.2316, 0.8275], ["O", 0.0785, 0.5655, 0.7787], ["N", 0.8343, 0.0491, 0.9013], ["Al", 0.5023, 0.1761, 0.935], ["Ti", 0.1359, 0.3375, 0.8219], ["Ti", 0.1883, 0.9936, 0.7075], ["O", 0.1092, 0.0174, 0.8883], ["Ti", 0.3798, 0.867, 0.7021], ["O", 0.8494, 0.1666, 0.6747], ["Ti", 0.9834, 0.179, 0.9329], ["Ti", 0.1797, 0.0257, 0.9333], ["Ti", 0.6054, 0.9664, 0.8221], ["Ti", 0.6689, 0.9089, 0.9249], ["Ti", 0.4266, 0.6474, 0.8166]]}, "definitions": "The barrier for holes is the channel's valence edge less the insulator's, and that for electrons is the insulator's conduction edge less the channel's. By our own rule, the glass's valence edge passes over one filled level for every 20 anions, which in oxides usually puts it 0.2 to 0.7 eV under the highest, and with nitrogen can put it further. Its conduction edge passes over up to as many empty levels that are spread over fewer than ten atoms.", "run_times": ["r²SCAN and HSE06 on the channel's crystal (4 atoms): 11 s on 16 vCPUs (Intel Xeon).", "melt, quench and vibrations of the glass with PET-MAD, 6 runs (108 atoms): 963 to 1,600 s each on 4 vCPUs (AMD EPYC, Intel Xeon).", "r²SCAN relaxation of the glass in the DFT code, 6 runs (108 atoms): 218 to 569 s each on 16 vCPUs (Intel Xeon).", "levels of the glass in the DFT code, once with HSE06 and twice with dielectric-dependent PBE0, 6 runs (108 atoms): 482 to 728 s each on 16 vCPUs (Intel Xeon).", "melt and quench of the insulator on the channel with PET-MAD, 10 runs (292 atoms): 790 to 1,456 s each on 16 vCPUs (AMD EPYC, Intel Xeon).", "r²SCAN relaxation of the stack in the DFT code, 10 runs (382 atoms): 451 to 1,203 s each on 16 vCPUs (Intel Xeon)."]}